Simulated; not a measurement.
{"formula": "BaSrAu10", "space_group": "Pmmm", "property": "orbital make-up of the electronic states", "method": {"name": "r²SCAN, with Löwdin's projections of the states", "program": "our DFT code", "known_error": "In our tests on 61 crystals, our DFT code and VASP agreed within 0.05 eV on a centre and 1 point on a share nine times in ten, but another choice of orbitals often changes a share by 10 to 60% of itself, and typically moves a centre by 0.1 eV, or by 0.3 for an early metal's d and 0.7 for a metal's p."}, "notes": ["Our DFT code projects the states on free atoms' orbitals, made orthogonal by Löwdin's method, and our own script averages over energy, so counts and shares are approximate.", "A shell's centre is the mean energy of the middle 80% of its filled states, over all its element's atoms, and its marks are the means around their 10% and 90% points. Its count includes its share of the bonds, so a formally empty shell has one too.", "Energies are from the Fermi level, and states are counted down to −12 eV, or −17 for Ba 5p. A shell may have gaps between its marks, so its centre is a mean and needn't be a level. Weight in a distant band can pull a mark far out, and the centre too.", "Densities of states are of both spins, and are converged to about 5%, except beside narrow peaks and in dips. Those at the Fermi level are averaged over about 0.1 eV, so beside a steep edge they take in its tail.", "The empty d shells of Ba and Sr are projected on for the shares, and not for the counts.", "The d shells of Ba and Sr are wide enough to take in part of the neighbours' states, so their weight at the Fermi level can be too high.", "These states are calculated without spin–orbit coupling, which would split Au 5d and Ba 5p."], "caution": "Some of these results are doubtful; see the notes after them.", "structure": {"cell": {"a": 4.582, "b": 5.742, "c": 9.927}, "sites": [["Ba", "1a", 0, 0, 0], ["Sr", "1g", 0, 0.5, 0.5], ["Au", "1d", 0.5, 0, 0.5], ["Au", "1f", 0.5, 0.5, 0], ["Au", "2q", 0, 0, 0.3381], ["Au", "2r", 0, 0.5, 0.1725], ["Au", "4v", 0.5, 0.2511, 0.2528]], "relaxed_in": "r²SCAN", "starting_structure": "a calculated one from the Alexandria database"}, "values": {"filled_shells": {"Ba 5p": {"electrons_per_atom": 6.0, "centre_eV": -13.96, "lower_mark_eV": -14.0, "upper_mark_eV": -13.5}, "Au 5d": {"electrons_per_atom": 9.8, "centre_eV": -4.61, "lower_mark_eV": -6.3, "upper_mark_eV": -2.9}}, "states_at_the_fermi_level_per_eV_per_atom": 0.38, "mean_states_per_eV_per_atom_in_ranges_from_the_fermi_level": {"−1.5 to 0 eV": 0.24, "−0.3 to 0 eV": 0.3, "0 to 0.3 eV": 0.41, "0 to 1.5 eV": 0.43}, "shares_at_the_fermi_level_percent": {"Au 5d": 23, "Ba 5d": 13, "Sr 4d": 10, "the rest": 54}, "states_at_the_fermi_level_per_eV_per_atom_of_its_element": {"Ba 5d": 0.59, "Sr 4d": 0.45, "Au 5d": 0.1}}, "ground_state": {"method": "r²SCAN", "program": "our DFT code", "energy_above_hull_meV_per_atom": 0, "magnetic_order": "none"}, "notes_on_the_results": {"notes": ["Within 1.5 eV of the Fermi level the density of states, per eV and atom and averaged over about 0.1 eV, is highest (0.47) at +1.35 eV. Within 1.5 eV of the Fermi level it is lowest (0.18) at −1.45 eV.", "The rest of the states lies in shells that aren't named, such as most elements' outer s, or in no orbital, as between the atoms. At the Fermi level it is so large that the named shells are a poor description. Most metals' empty p shells aren't projected on, so their neighbours' counts and shares take in part of that weight."]}, "run_times": {"this_property": ["Our DFT code, r²SCAN single point with density of states, 2 runs (12 atoms, 192 k-points, 1,176-point k-mesh for the density of states): 43 to 49 s each on 16 vCPUs (AMD EPYC).", "Of these, the runs added for the analysis of the shells (methods run: r²SCAN) used 13 vCPU-minutes.", "Of these, the runs added for the analysis of the Fermi level (methods run: r²SCAN) used 11 vCPU-minutes.", "A calculation may also rest on runs that weren't added for it."]}}